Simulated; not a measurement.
{"formula": "Sc3RuSi3", "space_group": "Pnma", "property": "relaxed structure and formation energy", "method": {"name": "r²SCAN", "program": "dft", "known_error": "On alloys and other crystals with few anions or none in our tests, it missed measured formation enthalpies by 0.05 eV per atom and volumes by 1.5% on average. Its competing phases and elements may have used one too. Put on one zero, their energies agreed within 0.13 meV per atom in nine of ten, but about one magnetic run in fifty ended in another state."}, "notes": ["A learned potential took the relaxation's first steps, and DFT finished it. No distortion of lower symmetry was looked for, except any that an order of spins or orbitals brings, so the crystal may be unstable against one.", "The hull is built from a list of measured and predicted phases of these elements, in the same method. Most of those were relaxed by a learned potential and then loosely by DFT, which in a few left the potential's cell as it was.", "In our tests the cohesive energies of 22 transition metals missed by 0.4 eV per atom on average, and a compound carries its elements' errors in proportion.", "The states at the Fermi level are averaged over about 0.1 eV.", "A label such as Sc1 counts that element's sites, in the structure's order.", "The formation energy is relative to hcp Sc (ferromagnetic in r²SCAN, unlike the real metal; the moments lower it by about 40 meV per atom), hcp Ru and diamond Si.", "Our list of phases has no other structure of this formula, so none was compared."], "structure": {"cell": {"a": 11.701, "b": 3.988, "c": 10.267}, "sites": [["Sc", "4c", 0.0195, 0.25, 0.1226], ["Sc", "4c", 0.1049, 0.25, 0.4212], ["Sc", "4c", 0.2982, 0.25, 0.1605], ["Ru", "4c", 0.1778, 0.25, 0.89], ["Si", "4c", 0.0449, 0.25, 0.6949], ["Si", "4c", 0.3225, 0.25, 0.514], ["Si", "4c", 0.3424, 0.25, 0.7516]], "relaxed_in": "r²SCAN", "before_relaxation": {"source": "a calculated one from the Materials Project", "space_group": "Pnma", "cell": {"a": 11.728, "b": 3.998, "c": 10.309}, "sites": [["Sc", "4c", 0.0187, 0.25, 0.1231], ["Sc", "4c", 0.1044, 0.25, 0.4222], ["Sc", "4c", 0.298, 0.25, 0.1609], ["Ru", "4c", 0.1775, 0.25, 0.8908], ["Si", "4c", 0.0454, 0.25, 0.6939], ["Si", "4c", 0.3223, 0.25, 0.5152], ["Si", "4c", 0.3427, 0.25, 0.7524]]}}, "values": {"formation_energy_eV_per_atom": -0.921, "energy_above_hull_meV_per_atom": 0, "cohesive_energy_eV_per_atom": 5.55, "band_gap_eV": 0.0, "states_at_fermi_level_per_eV_per_atom": 0.44, "unenhanced_sommerfeld_coefficient_mJ_per_K2_per_mol_of_atoms": 1.04, "density_g_per_cm3": 4.44, "volume_Å3_per_atom": 17.11, "magnetic_order": "none", "dimensions_of_bonding": 3, "is_polar": false, "nearest_neighbours_Å": {"Ru–Si": 2.37, "Si–Si": 2.43, "Sc–Si": 2.7}, "neighbours": {"Sc1": "7 Si at 2.70 to 2.94 Å, 3 Ru (1 at 3.02 and 2 at 3.05 Å) and 5 Sc at 3.22 to 3.41 Å", "Sc2": "6 Si (3 at 2.72, 1 at 2.90 and 2 at 2.91 Å), 7 Sc at 3.22 to 3.69 Å and 2 Ru at 3.25 Å", "Sc3": "6 Si (2 at 2.73, 2 at 2.75 and 2 at 2.87 Å), 3 Ru (2 at 3.10 and 1 at 3.11 Å) and 6 Sc at 3.28 to 3.69 Å [1 more Si at 3.64 Å]", "Ru": "4 Si (2 at 2.37, 1 at 2.39 and 1 at 2.54 Å) and 8 Sc at 3.02 to 3.25 Å", "Si1": "1 Si at 2.43 Å, 1 Ru at 2.54 Å and 7 Sc at 2.73 to 2.91 Å", "Si2": "2 Ru at 2.37 Å, 1 Si at 2.45 Å and 6 Sc at 2.70 to 2.94 Å", "Si3": "1 Ru at 2.39 Å, 2 Si at 2.43 and 2.45 Å and 6 Sc (2 at 2.72, 2 at 2.75 and 2 at 2.89 Å)"}, "shortest_distances_of_other_pairs_Å": {"Ru–Ru": 3.99}, "lowest_mixture_of_other_formulas": [{"formula": "Sc2RuSi2", "space_group": "C2/m", "share_of_atoms": 0.714, "formation_energy_eV_per_atom": -0.933, "structure_is_from": "the Materials Project"}, {"formula": "ScSi", "space_group": "Cmcm", "share_of_atoms": 0.286, "formation_energy_eV_per_atom": -0.87, "structure_is_from": "the Materials Project"}], "energy_above_that_mixture_meV_per_atom": -6}, "notes_on_the_results": {"notes": ["The relaxed crystal is itself among the listed phases, one from the Materials Project, and the Materials Project or the COD lists a sample in its space group.", "No lower state came from starting with parallel or opposed spins."]}, "run_times": {"relaxation_and_ground_state": ["The learned potential PET-MAD, first guess at the structure, which DFT may not use (28 atoms): 12 s on 4 vCPUs (Intel Xeon).", "r²SCAN single point (28 atoms, 20 k-points, spin-polarised): 39 s on 4 vCPUs (AMD EPYC).", "r²SCAN single point, 11 runs: from 8 s (28 atoms, 84 k-points, light settings) to 58 s (56 atoms, 54 k-points, spin-polarised, light settings) on 16 vCPUs, summing to 5.0 min.", "r²SCAN relaxation (28 atoms, 84 k-points, 6 steps): 22 s on 16 vCPUs (AMD EPYC).", "r²SCAN single point with band energies (28 atoms, 96 k-points, bands at 117 k-points): 22 s on 16 vCPUs (AMD EPYC).", "Together these used 95 vCPU-minutes."]}}